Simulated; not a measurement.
{"material": "amorphous Si₆₄Al₃₆ oxynitride with 8% N", "family": "silicate glasses and oxynitrides", "design": {"base": "Si", "second": "Al", "second_percent": 36, "third": null, "third_percent": 0, "fourth": null, "fourth_percent": 0, "nitrogen": 8}, "nominal_atomic_percent": {"Al": 13.09, "N": 5.09, "O": 58.55, "Si": 23.27}, "method": "One cell of this glass, which learned potentials quenched from the melt and DFT then relaxed. One cell's values scatter about the glass's. Springs kept the hot anions from pairing. So fast a quench leaves more disorder than a real glass has, and the composition may really crystallise or unmix. VASP then calculated the cells in r²SCAN+rVV10 at one k-point, without spin. A cell counts as relaxed if no force is over 0.15 eV/Å. A learned potential proposes how the ions follow a strain or a field, and directions in which it slides are pinned. That can leave one cell's modulus a fifth too high. The moduli are Voigt's averages, an upper bound. Neighbours are counted within 1.32 times the cation's usual distance to its three nearest anions, and their means are over the cations. The mean bond length averages each kind of bond's median. The formation energy is from the elements' crystals and molecules, whose runs had their own cutoff and k-meshes, with no correction. The electrons' responses are plain r²SCAN's. The spectrum is of independent electrons on a finer mesh, with the empty bands raised by HSE06's shift. Tauc's line is fitted where α is 30,000 to 200,000 per cm, and no gap is given where it ends well below the cells' lowest transitions. The index is at 633 nm, from ε∞ in a finite field, with that spectrum's dispersion.", "check_against_measurements": {"summary": "Against measurements on dense films and bulk glasses of oxides and oxynitrides, this method's mean error, and its root-mean-square error in a change, were: density 1% low and 5% (45 cases); Young's modulus 18% low and 21% (29 cases); index 1% high and 3% (34 cases); dielectric constant κ 3% low and 37% (76 cases); Tauc gap 13% low and 23% (31 cases, and 1 with no value). Over amorphous materials of all sorts, they were 1% high and 2% for 50 bond lengths, and 1% high and 13% for 53 coordination numbers. No formation energy or thermal conductivity was compared.", "properties": {"density": {"bar": "met", "least_change_taken_as_resolved": "12%"}, "Young's modulus": {"bar": "missed, with an error in a change of 21% (23% among films), against a bar of 11% and 64% for predicting no change", "least_change_taken_as_resolved": "26%"}, "refractive index": {"bar": "missed, with an error in a change of 4.1% among films, against a bar of 3.5% and 19% for predicting no change", "least_change_taken_as_resolved": "7%"}, "dielectric constant κ": {"bar": "missed, with an error in a change of 37% (45% among films), against a bar of 15% and 90% for predicting no change", "least_change_taken_as_resolved": "57%"}, "Tauc gap": {"bar": "missed, with an error in a change of 23%, against a bar of 9% and 39% for predicting no change", "least_change_taken_as_resolved": "26%"}, "mean bond length": {"bar": "missed, with an error in a change of 2.7% among films, against a bar of 2% and 22% for predicting no change", "least_change_taken_as_resolved": "4%"}, "mean coordination number": {"bar": "missed, with an error in a change of 13% (15% among films), against a bar of 10% and 69% for predicting no change", "least_change_taken_as_resolved": "17%"}}}, "atoms_in_the_cell": {"Al": 13, "N": 5, "O": 58, "Si": 23}, "density_g_per_cm3": 2.212, "youngs_modulus_gpa": 67.472, "mean_coordination": 3.972, "mean_bond_length_angstrom": 1.678, "formation_energy_ev_per_atom": -2.823, "bulk_modulus_gpa": 32.697, "shear_modulus_gpa": 29.182, "failures": [], "structure_from_the_learned_potential": {"cubic_cell_side_angstrom": 11.511, "positions_angstrom": {"Al": [[2.227, 7.766, 2.313], [5.906, 5.636, 9.846], [5.605, 4.344, 3.392], [6.946, 3.287, 8.975], [0.125, 11.495, 7.45], [3.34, 0.918, 1.141], [10.277, 11.445, 0.889], [10.636, 7.078, 7.329], [8.138, 2.287, 3.7], [4.253, 0.79, 4.278], [5.209, 3.156, 0.064], [10.798, 0.63, 3.467], [1.708, 9.121, 7.735]], "N": [[6.664, 10.939, 10.253], [5.684, 3.395, 1.814], [4.091, 11.015, 0.342], [6.089, 1.395, 0.204], [4.734, 8.873, 10.423]], "O": [[0.662, 4.001, 9.059], [8.797, 6.307, 11.194], [6.222, 8.705, 8.56], [3.088, 11.141, 4.526], [10.62, 10.583, 2.478], [4.511, 1.116, 2.561], [11.046, 5.627, 6.471], [6.206, 6.237, 11.435], [7.157, 1.147, 2.819], [10.041, 0.059, 6.806], [7.568, 1.07, 6.109], [1.538, 5.316, 4.676], [3.542, 2.348, 11.394], [8.771, 0.385, 0.244], [10.775, 1.442, 1.881], [8.968, 5.834, 3.923], [0.537, 8.207, 2.039], [7.459, 8.532, 11.095], [10.871, 3.937, 4.557], [3.925, 4.586, 3.809], [11.381, 10.955, 11.225], [8.493, 10.246, 5.18], [6.404, 3.049, 7.355], [2.78, 2.674, 8.649], [0.711, 10.393, 8.766], [1.035, 9.588, 4.038], [1.991, 0.647, 10.228], [9.366, 1.104, 4.395], [1.375, 10.544, 6.478], [4.529, 0.909, 9.509], [2.042, 5.853, 2.125], [7.807, 7.256, 1.905], [3.069, 7.269, 3.779], [6.363, 5.833, 3.553], [1.269, 3.58, 6.519], [7.785, 1.963, 9.727], [7.571, 4.998, 9.207], [2.097, 9.552, 10.731], [0.524, 1.551, 7.958], [3.392, 8.764, 8.014], [3.317, 8.564, 1.294], [1.703, 1.002, 1.55], [10.873, 5.351, 2.293], [5.028, 1.54, 5.553], [7.645, 7.957, 4.461], [9.879, 4.217, 10.206], [10.113, 8.533, 3.945], [1.112, 3.467, 2.006], [0.614, 7.892, 7.566], [9.019, 3.456, 2.839], [4.79, 6.534, 8.885], [9.797, 6.502, 8.756], [0.6, 5.097, 11.484], [9.498, 8.106, 6.469], [5.539, 3.868, 10.032], [6.804, 3.143, 4.632], [0.614, 0.595, 4.529], [0.187, 2.55, 11.25]], "Si": [[5.218, 0.133, 10.785], [8.869, 0.174, 5.749], [9.066, 5.577, 9.779], [11.297, 9.137, 3.085], [1.561, 10.848, 4.88], [0.745, 5.002, 1.581], [0.404, 4.652, 5.621], [1.275, 2.948, 7.996], [7.674, 6.709, 3.44], [6.419, 2.235, 5.998], [9.927, 4.651, 3.424], [6.007, 1.748, 1.914], [11.443, 3.987, 10.479], [8.949, 8.663, 5.109], [4.639, 8.152, 8.831], [3.551, 9.424, 11.494], [2.779, 5.698, 3.758], [3.149, 1.687, 9.845], [1.138, 10.766, 10.299], [7.572, 0.801, 10.812], [0.621, 2.143, 1.244], [7.53, 7.071, 0.332], [6.405, 9.257, 10.106]]}}, "structure_relaxed_by_dft": {"cubic_cell_side_angstrom": 11.441, "positions_angstrom": {"Al": [[2.273, 7.718, 2.319], [5.859, 5.585, 9.742], [5.525, 4.281, 3.382], [6.922, 3.259, 8.898], [0.11, 0.015, 7.482], [3.341, 0.882, 1.121], [10.226, 11.376, 0.938], [10.534, 7.064, 7.269], [8.091, 2.293, 3.662], [4.258, 0.67, 4.229], [5.189, 3.123, 0.057], [10.78, 0.704, 3.486], [1.688, 9.101, 7.671]], "N": [[6.677, 10.849, 10.146], [5.64, 3.34, 1.809], [4.103, 10.904, 0.334], [6.085, 1.368, 0.175], [4.744, 8.811, 10.291]], "O": [[0.779, 4.062, 9.022], [8.749, 6.193, 11.175], [6.21, 8.626, 8.418], [3.071, 10.964, 4.434], [10.567, 10.566, 2.544], [4.52, 1.041, 2.532], [10.907, 5.556, 6.49], [6.146, 6.183, 11.335], [7.157, 1.107, 2.796], [9.987, 0.03, 6.769], [7.527, 1.082, 6.09], [1.466, 5.335, 4.68], [3.537, 2.3, 11.291], [8.754, 0.388, 0.235], [10.72, 1.467, 1.877], [8.834, 5.809, 3.922], [0.621, 8.265, 2.087], [7.462, 8.429, 10.946], [10.75, 3.919, 4.524], [3.854, 4.53, 3.838], [11.352, 10.836, 11.251], [8.444, 10.215, 5.084], [6.332, 3.055, 7.293], [2.774, 2.587, 8.538], [0.66, 10.297, 8.754], [0.85, 9.537, 4.255], [1.987, 0.593, 10.176], [9.336, 1.158, 4.392], [1.439, 10.605, 6.53], [4.516, 0.837, 9.403], [2.032, 5.85, 2.146], [7.703, 7.237, 1.889], [3.06, 7.248, 3.82], [6.239, 5.796, 3.508], [1.216, 3.522, 6.462], [7.783, 1.945, 9.622], [7.538, 4.972, 9.128], [2.113, 9.424, 10.663], [0.414, 1.594, 8.024], [3.37, 8.714, 7.905], [3.39, 8.414, 1.257], [1.722, 1.024, 1.573], [10.786, 5.399, 2.31], [4.984, 1.463, 5.509], [7.49, 7.933, 4.436], [9.865, 4.192, 10.075], [9.95, 8.415, 3.832], [1.085, 3.488, 2.029], [0.581, 7.898, 7.414], [8.933, 3.468, 2.765], [4.75, 6.472, 8.769], [9.725, 6.555, 8.741], [0.59, 5.131, 11.434], [9.381, 8.061, 6.398], [5.516, 3.821, 9.948], [6.725, 3.117, 4.579], [0.685, 0.685, 4.525], [0.243, 2.566, 11.169]], "Si": [[5.219, 0.083, 10.688], [8.823, 0.193, 5.706], [9.024, 5.551, 9.714], [11.2, 9.098, 3.134], [1.55, 10.818, 4.911], [0.725, 5.022, 1.601], [0.349, 4.618, 5.603], [1.259, 2.94, 7.959], [7.543, 6.679, 3.418], [6.35, 2.213, 5.953], [9.818, 4.658, 3.396], [5.998, 1.699, 1.892], [11.426, 4.007, 10.407], [8.833, 8.616, 5.034], [4.623, 8.091, 8.706], [3.583, 9.316, 11.406], [2.745, 5.677, 3.799], [3.144, 1.623, 9.755], [1.137, 10.642, 10.276], [7.564, 0.785, 10.713], [0.64, 2.161, 1.245], [7.476, 7.003, 0.317], [6.417, 9.179, 9.965]]}}, "run_times": ["melt and quench on the learned potential PET-MAD-S 1.6 (with VASP's single points, to correct its pressure), 6 runs (99 atoms): 6,602 to 10,008 s each on 4 vCPUs (AMD EPYC).", "r²SCAN+rVV10 relaxation in VASP, 6 runs (99 atoms): 216 to 898 s each on 16 vCPUs (AMD EPYC, Intel Xeon).", "r²SCAN response to a field in VASP, 4 runs (99 atoms): 564 to 1,256 s each on 16 vCPUs (AMD EPYC, Intel Xeon).", "r²SCAN+rVV10 force constants in VASP, 4 runs (99 atoms): 355 to 768 s each on 16 vCPUs (AMD EPYC, Intel Xeon).", "r²SCAN+rVV10 elastic constants in VASP, 5 runs (99 atoms): 585 to 1,316 s each on 16 vCPUs (AMD EPYC, Intel Xeon).", "HSE06 levels in VASP, 4 runs (99 atoms): 80 to 131 s each on 16 vCPUs (AMD EPYC, Intel Xeon).", "r²SCAN optical spectrum in VASP, 4 runs (99 atoms): 313 to 477 s each on 16 vCPUs (Intel Xeon).", "r²SCAN+rVV10 elastic constants in VASP, with no result: 603 s on 16 vCPUs (Intel Xeon)."]}